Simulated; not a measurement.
{"formula": "Sr12Bi4PN3", "space_group": "Im-3m", "property": "large polarons", "method": {"name": "r²SCAN+rVV10, by Fröhlich's model and Feynman's solution of it, from the band masses, the Born charges and the vibrations at Γ, with the response to a field in r²SCAN", "program": "dft", "known_error": "In our tests on six simple semiconductors and halides, the electrons' coupling lay within 20% of the value that follows from measurements in five (listed by Devreese, arXiv:cond-mat/0004497) and was half of it in CuCl (whose measured phonon we took from memory), and holes, edges of d or f bands and compounds of Pb, Bi or Po weren't tested."}, "notes": ["Spin–orbit coupling is left out. Where an edge is made of the levels of Bi, other than s levels, it can change that carrier's mass severalfold, and the other values change with the mass.", "Masses are in electron masses, at the polar phonons' energy from each band edge, and α is the Fröhlich coupling. The model leaves out short-range forces, which can trap a carrier whatever its α.", "The remaining notes are on the crystal's structure and ground state.", "The ground state's two gaps alone don't show whether spin–orbit coupling has inverted the bands.", "Without spin–orbit coupling, the gap in r²SCAN+rVV10 of a compound of Pb, Bi or Po can be far wider than the real one, as it is in PbTe and Bi₂Te₃.", "With spin–orbit coupling a gap in r²SCAN+rVV10 is usually too narrow, unless the bands are inverted, so it needn't be nearer the real one than the gap without."], "caution": "Some of these results are doubtful; see the notes after them.", "values": {"electron_frohlich_coupling": null, "electron_polaron_binding_meV": null, "electron_polaron_mass_m_e": null, "hole_frohlich_coupling": null, "hole_polaron_binding_meV": null, "hole_polaron_mass_m_e": null, "mean_longitudinal_polar_phonon_meV": null}, "structure": {"cell": {"a": 10.656}, "sites": [["Sr", "12d", 0.25, 0, 0.5], ["Sr", "12e", 0.2653, 0, 0], ["Bi", "8c", 0.25, 0.25, 0.25], ["P", "2a", 0, 0, 0], ["N", "6b", 0, 0.5, 0.5]], "relaxed_in": "r²SCAN+rVV10", "starting_structure": "a calculated one from the Alexandria database"}, "ground_state": {"method": "r²SCAN+rVV10", "program": "dft", "energy_above_hull_meV_per_atom": 39, "magnetic_order": "none"}, "notes_on_the_results": {"notes": ["A vibration at Γ is too near zero to tell whether the crystal would distort. It lies at 18i cm⁻¹, and its kinetic energy is 100% Sr.", "ε∞ is 9.89. What follows is for the undistorted crystal, and leaves out any vibration that stays imaginary with the long wave's own field. By the others, 1/ε∞ − 1/ε₀, as a mean over directions, is 0.0743. The longitudinal polar modes that screen most lie between 10 and 53 meV. One mean stands for them only roughly. Of all this, only ε∞ counts as a value.", "Electrons: the conductivity mass is 0.28, and α uses ⟨√m⟩² = 0.28, over 2 bands. Summed over the polar modes, α is 0.97, and with a mean phonon of 24 meV the length √(ħ/2mω) is 23.6 Å. The polaron is bound by 24.0 meV, and its mass is 0.33. By direction and band, the masses run from about 0.16 to 0.64 or more, so one mass stands for them only roughly. None of these numbers for the electrons counts as a value, since the crystal may distort.", "Holes: the conductivity mass is 0.30, and α uses ⟨√m⟩² = 0.24, over 3 bands. Summed over the polar modes, α is 0.91, and with a mean phonon of 24 meV the length √(ħ/2mω) is 25.4 Å. The polaron is bound by 22.3 meV, and its mass is 0.35. By direction and band, the masses run from about 0.077 to 0.39 or more, so one mass stands for them only roughly. None of these numbers for the holes counts as a value, since the crystal may distort.", "With so narrow a calculated gap, ε∞ and a light band's mass can be far off, and the polarons' values with them."]}, "run_times": {"this_property": ["r²SCAN+rVV10 finite-difference Γ-point phonons with their ground state (20 atoms, 4×4×4 k-mesh): 1.9 min on 16 vCPUs (AMD EPYC).", "r²SCAN DFPT permittivity and Born charges with their ground state (20 atoms, 4×4×4 k-mesh, 8×8×8 k-mesh for the density and further k-points of its own for the field's response): 4.5 min on 16 vCPUs (AMD EPYC).", "r²SCAN+rVV10 single point with band energies (20 atoms, 32 k-points, bands at 49 k-points): 24 s on 16 vCPUs (Intel Xeon).", "Together these used 1.8 vCPU-hours."]}}